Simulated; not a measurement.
{"formula": "InAl3As4", "space_group": "P-43m", "property": "a dopant's or impurity's charge states, levels and formation energy", "of": {"defect": "Au on In's site"}, "series": ["Guests on In's site in InAl3As4 (P-43m)", "Au on In's site in different crystals"], "results": {"r²SCAN": {"method": {"name": "r²SCAN supercell at one k-point, searched from several starting structures in PBEsol, corrected for its size, and set against HSE06's band edges, with the energies of the states that are stable or nearly so from a larger supercell of 96 atoms", "program": "VASP 6.6.1 for the supercells and the alignment of the band edges, and our DFT code for the host's permittivities, gap in HSE06 and competing phases, with our own scripts for the search, the relaxations and the size correction", "known_error": "As it's run here, against 33 measured levels of 4d and 5d metals on a site (21 in Si or Ge), this method was 0.18 eV off on average, or 14% of the gap (35% at worst), and mostly too high, where guessing mid-gap is 26% off. Any that it didn't find in the gap (5) count as at its edge. That passed our mark. The tests of the method as it's run here weren't blind: the calculation, and our rules for which values count, were refined after results on those cases had been seen, though nothing was fitted to them. Formation energies were checked only for 8 interstitial 3d metals in Si, and were 0.43 eV (16%) from measured ones on average, and mostly too low.", "formation_energies": "They are VASP's, all raised by 0.02 eV, which is our DFT code's difference from it on single points at a charge of −1, each with its own elements. That is because VASP's PAW files here are lighter."}, "values": {"host_band_gap_in_HSE06_eV": 2.15, "stable_charges": [1, 0, -1, -2], "transition_levels": [{"charges": "+1/0", "above_valence_band_eV": 0.37, "below_conduction_band_eV": 1.78}, {"charges": "0/-1", "above_valence_band_eV": 0.71, "below_conduction_band_eV": 1.44}, {"charges": "-1/-2", "above_valence_band_eV": 1.21, "below_conduction_band_eV": 0.95}], "formation_energy_with_fermi_level_at_valence_band_top_eV": {"+1": 1.42, "0": 1.79, "-1": 2.51, "-2": 3.71}, "formation_energy_with_fermi_level_in_mid_gap_eV": 1.43, "growth_for_these_energies": {"favours_the_defect": "most", "chemical_potentials_from_elements_at_0_K_eV": {"Au": 0.0, "In": -0.7}, "in_equilibrium_with": ["the phases into which the crystal would decompose, in its place", "elemental Au", "solid Au₂As₃ (structure by analogy)", "solid InAs from the Materials Project"]}, "unpaired_electrons": {"+1": null, "0": null, "-1": 1, "-2": 0}, "capture_of_a_carrier": {"charge_before": -2, "captures": "hole", "zero_phonon_line_eV": 1.21, "relaxation_energy_eV": 0.16, "mean_phonon_energy_meV": 27, "huang_rhys_factor": 6.0, "classical_barrier_to_nonradiative_capture_eV": 1.66, "emission_peak_if_radiative_eV": 1.04, "emission_width_at_300_K_eV": 0.23}}, "bader_charges": {"method": "Bader's partition of r²SCAN's density in our DFT code, on VASP's structures and spins, in units of e. They are usually much smaller than formal charges.", "by_the_cell's_charge": {"+1": {"guest": -0.19, "atom_that_it_replaces": 0.83, "nearest_neighbours": [{"element": "As", "count": 4, "mean_charge": -1.41, "in_the_perfect_crystal": -1.78}]}, "0": {"guest": -0.22, "atom_that_it_replaces": 0.83, "nearest_neighbours": [{"element": "As", "count": 4, "mean_charge": -1.52, "in_the_perfect_crystal": -1.78}]}, "−1": {"guest": -0.25, "atom_that_it_replaces": 0.83, "nearest_neighbours": [{"element": "As", "count": 4, "mean_charge": -1.65, "in_the_perfect_crystal": -1.78}]}, "−2": {"guest": -0.31, "atom_that_it_replaces": 0.83, "nearest_neighbours": [{"element": "As", "count": 4, "mean_charge": -1.76, "in_the_perfect_crystal": -1.78}]}}}, "second_code": {"method": "Our DFT code repeated the stable states in r²SCAN as single points on VASP's structures and spins, with its own PAW files and its own energies of the elements. It then searched each for a lower electronic state, with the spin free and the atoms held. The structures, the band edges, any change in a larger supercell and any hydrogen-like estimate are taken from the first calculation, so those aren't checked.", "levels_above_valence_band": {"(+1/0)": {"VASP_eV": 0.37, "dft_eV": 0.38, "difference_as_percent_of_the_gap": 0.1}, "(0/−1)": {"VASP_eV": 0.71, "dft_eV": 0.71, "difference_as_percent_of_the_gap": 0.1}, "(−1/−2)": {"VASP_eV": 1.21, "dft_eV": 1.21, "difference_as_percent_of_the_gap": 0.0}}, "formation_energy_from_the_elements_in_mid_gap": {"VASP_eV": 2.11, "dft_eV": 2.13, "difference_as_percent": 1.0}, "search_by_charge": {"+1": "It found no state more than 0.05 eV lower.", "0": "It found no state more than 0.05 eV lower.", "−1": "It found no state more than 0.05 eV lower.", "−2": "It found no state more than 0.05 eV lower."}}, "g0w0": {"method": "Our DFT code ran G₀W₀ from r²SCAN, without spin–orbit coupling, on the host's own cell, with a k-mesh of 3×3×3, and on the defect's closed shells, with the supercell's 48 sites and one k-point. A closed shell's quasiparticle gives the level with the atoms held, and our own code corrects that for the cell's size, taking its charge as a point. VASP's energy of the relaxation that follows is added where an electron leaves, and subtracted where one arrives. A level that takes several electrons at once is the mean of its steps. These levels weren't converged in the cell's size or checked against measurements, and a d or f level can depend strongly on the functional from which G₀W₀ starts.", "host's_gap_eV": 2.34, "levels": {"(0/−1)": {"r²SCAN's_level_as_percent_of_HSE06's_gap": 33, "G₀W₀'s_level_above_its_valence_band_eV": 0.78, "as_percent_of_its_gap": 33, "steps": [{"from_charge": 0, "to_charge": -1, "G₀W₀'s_level_with_the_atoms_held_eV": 0.98, "r²SCAN's_relaxation_energy_eV": 0.18, "change_in_a_larger_supercell_eV": -0.03}]}, "(−1/−2)": {"r²SCAN's_level_as_percent_of_HSE06's_gap": 56, "G₀W₀'s_level_above_its_valence_band_eV": 1.23, "as_percent_of_its_gap": 53, "steps": [{"from_charge": -2, "to_charge": -1, "G₀W₀'s_level_with_the_atoms_held_eV": 1.09, "r²SCAN's_relaxation_energy_eV": 0.16, "change_in_a_larger_supercell_eV": -0.02}]}}}}, "HSE06": {"method": {"name": "HSE06 supercell at one k-point, with the atoms relaxed from where r²SCAN left them after a search in PBEsol, and also from where the other hybrid did, and corrected for its size, with r²SCAN's changes of energy in a larger supercell of 96 atoms", "program": "Our DFT code, after the semilocal runs in VASP 6.6.1, with our own scripts for the search, the relaxations and the size correction", "known_error": "As it's run here, against 33 measured levels of 4d and 5d metals on a site (21 in Si or Ge), this method was 0.12 eV off on average, or 10% of the gap (32% at worst), and mostly too high, where guessing mid-gap is 26% off. Any that it didn't find in the gap (6) count as at its edge. That passed our mark. The tests of the method as it's run here weren't blind: the calculation, and our rules for which values count, were refined after results on those cases had been seen, though nothing was fitted to them."}, "values": {"host_band_gap_eV": 2.15, "stable_charges": [1, 0, -1, -2], "transition_levels": [{"charges": "+1/0", "above_valence_band_eV": 0.26, "below_conduction_band_eV": 1.89}, {"charges": "0/-1", "above_valence_band_eV": 0.63, "below_conduction_band_eV": 1.52}, {"charges": "-1/-2", "above_valence_band_eV": 1.11, "below_conduction_band_eV": 1.04}], "capture_of_a_carrier": {"charge_before": -2, "captures": "hole", "zero_phonon_line_eV": 1.11, "relaxation_energy_eV": 0.19, "mean_phonon_energy_meV": 29, "huang_rhys_factor": 6.4, "classical_barrier_to_nonradiative_capture_eV": 1.15, "emission_peak_if_radiative_eV": 0.92, "emission_width_at_300_K_eV": 0.24}}}, "DD-RSH-CAM": {"method": {"name": "DD-RSH-CAM supercell at one k-point, with the atoms relaxed from where r²SCAN left them after a search in PBEsol, and corrected for its size, with r²SCAN's changes of energy in a larger supercell of 96 atoms", "program": "Our DFT code, after the semilocal runs in VASP 6.6.1, with our own scripts for the search, the relaxations and the size correction", "known_error": "As it's run here, against 31 measured levels of 4d and 5d metals on a site (21 in Si or Ge), this method was 0.17 eV off on average, or 13% of the gap (32% at worst), and mostly too high, where guessing mid-gap is 25% off. Any that it didn't find in the gap (6) count as at its edge. That passed our mark. It gave no value for 2 more. The tests of the method as it's run here weren't blind: the calculation, and our rules for which values count, were refined after results on those cases had been seen, though nothing was fitted to them."}, "values": {"host_band_gap_eV": 2.26, "stable_charges": [1, 0, -1, -2], "transition_levels": [{"charges": "+1/0", "above_valence_band_eV": 0.36, "below_conduction_band_eV": 1.9}, {"charges": "0/-1", "above_valence_band_eV": 0.69, "below_conduction_band_eV": 1.57}, {"charges": "-1/-2", "above_valence_band_eV": 1.15, "below_conduction_band_eV": 1.11}], "capture_of_a_carrier": {"charge_before": -2, "captures": "hole", "zero_phonon_line_eV": 1.15, "relaxation_energy_eV": 0.17, "mean_phonon_energy_meV": 29, "huang_rhys_factor": 6.0, "classical_barrier_to_nonradiative_capture_eV": 1.37, "emission_peak_if_radiative_eV": 0.98, "emission_width_at_300_K_eV": 0.23}}}}, "agreement": "The functionals r²SCAN, HSE06 and DD-RSH-CAM agree that this defect can turn positive (a donor level) or negative (an acceptor level), and that it is stable at a charge of +1, 0, −1 and −2. A level counts here however deep it is, and needn't dope the crystal. Of the levels that can be compared, (+1/0) differs most: r²SCAN, HSE06 and DD-RSH-CAM put it 17%, 12% and 16% of the way up their gaps, and differ by 5% of the gap. These results aren't independent: the hybrids start from r²SCAN's structures and spins, or from each other's, and try no other charge, and r²SCAN takes HSE06's band edges. At a charge of +1 their spins differ, with a net moment of 1 μB in r²SCAN, 1 μB in HSE06 and 3 μB in DD-RSH-CAM.", "formation_energy_from_the_elements_in_mid_gap": {"about": "The guest comes from its element at 0 K, and any atom that it replaces returns to its own, so no compound limits their chemical potentials. The Fermi level is in the middle of HSE06's gap, and each method has its own lowest charge there. The elements have r²SCAN's structures and magnetic orders in each method, but for weak moments and moves worth under 0.05 eV, and any change that r²SCAN found in a larger supercell is added in each. Unless it's noted otherwise, the r²SCAN and rev-vdW-DF2 values are VASP's, shifted by our DFT code's difference from it on single points in r²SCAN. The HSE06 value comes from the same code and supercells as its levels, with no dispersion forces. The rev-vdW-DF2 value comes from single points in VASP on r²SCAN's structures and spins, at each charge within 0.5 eV of the lowest in r²SCAN. HSE06's and rev-vdW-DF2's formation energies haven't been checked against measurements.", "r²SCAN": {"program": "VASP, shifted towards our DFT code", "charge": -1, "energy_eV": 2.13}, "HSE06": {"program": "our DFT code", "charge": -1, "energy_eV": 2.06, "by_charge_with_fermi_level_at_valence_band_top_eV": {"+1": 2.24, "0": 2.5, "−1": 3.14, "−2": 4.24}}, "rev-vdW-DF2": {"program": "VASP, shifted towards our DFT code", "charge": -1, "energy_eV": 1.74}, "agreement": {"on_the_sign": "they agree", "spread_eV": 0.39, "spread_as_percent_of_the_mean_size": 20}}, "explaining_quantities": {"about": "These are for the first supercell, and the charges that came out stable, except those whose energy is only an estimate. Each functional relaxes from the last one's structure, and stops once it's predicted to gain under 8 meV more (16 in r²SCAN, after its first step), so distances may be a few hundredths of an Å off its own minimum, or still the last one's. One k-point can split bonds that should be equal, by as much as 6% for a soft centre in a narrow gap, and so a splitting of that size doesn't show a real distortion. A guest's move off its site may be false too. Orbitals are Kohn–Sham ones at the supercell's one k-point, which misses the band edges, and count from that functional's own valence-band top with no correction for the cell's charge, so they aren't transition levels. The nearest atoms needn't all be bonded.", "host_band_edges_on_r²SCAN's_structure_with_the_mean_potentials_aligned": {"r²SCAN": {"valence_band_top_eV": 0.0, "conduction_band_bottom_eV": 1.87}, "HSE06": {"valence_band_top_eV": -0.21, "conduction_band_bottom_eV": 1.94}}, "host_static_permittivity_in_r²SCAN_principal_values": [11.2, 11.2, 11.2], "r²SCAN": {"moments_and_shares": "within VASP's atomic spheres", "nearest_atoms_of_the_replaced_atom_Å": {"As": [2.61, 2.61, 2.61, 2.61]}, "by_charge": {"+1": {"is_settled": false, "nearest_atoms_Å": {"As": [2.49, 2.5, 2.59, 2.59]}, "guest_off_its_site_Å": 0.15, "largest_move_of_a_host_atom_Å": 0.2, "the_cell's_moment_μB": 1, "moment_on_the_guest_μB": 0.12, "highest_filled_orbital": {"eV": -0.2, "percent_on_the_guest": 19}, "lowest_empty_orbital": {"eV": 0.14, "percent_on_the_guest": 25}}, "0": {"is_settled": false, "nearest_atoms_Å": {"As": [2.53, 2.53, 2.53, 2.53]}, "guest_off_its_site_Å": 0.0, "largest_move_of_a_host_atom_Å": 0.21, "the_cell's_moment_μB": 0, "highest_filled_orbital": {"eV": 0.02, "percent_on_the_guest": 25}, "lowest_empty_orbital": {"eV": 0.46, "percent_on_the_guest": 31}}, "-1": {"nearest_atoms_Å": {"As": [2.54, 2.54, 2.54, 2.54]}, "guest_off_its_site_Å": 0.01, "largest_move_of_a_host_atom_Å": 0.12, "the_cell's_moment_μB": 1, "moment_on_the_guest_μB": 0.18, "highest_filled_orbital": {"eV": 0.37, "percent_on_the_guest": 32}, "lowest_empty_orbital": {"eV": 0.69, "percent_on_the_guest": 35}}, "-2": {"nearest_atoms_Å": {"As": [2.53, 2.54, 2.54, 2.54]}, "guest_off_its_site_Å": 0.02, "largest_move_of_a_host_atom_Å": 0.08, "the_cell's_moment_μB": 0, "highest_filled_orbital": {"eV": 0.61, "percent_on_the_guest": 38}, "lowest_empty_orbital": {"eV": 2.36, "percent_on_the_guest": 2}}}}, "HSE06": {"moments_and_shares": "Hirshfeld's and Voronoi's, in our DFT code", "nearest_atoms_of_the_replaced_atom_Å": {"As": [2.6, 2.6, 2.6, 2.6]}, "by_charge": {"+1": {"nearest_atoms_Å": {"As": [2.48, 2.49, 2.59, 2.59]}, "guest_off_its_site_Å": 0.17, "largest_move_of_a_host_atom_Å": 0.22, "the_cell's_moment_μB": 1, "moment_on_the_guest_μB": 0.17, "highest_filled_orbital": {"eV": -0.26, "percent_on_the_guest": 11}, "lowest_empty_orbital": {"eV": 0.43, "percent_on_the_guest": 16}}, "0": {"nearest_atoms_Å": {"As": [2.52, 2.52, 2.53, 2.53]}, "guest_off_its_site_Å": 0.0, "largest_move_of_a_host_atom_Å": 0.22, "the_cell's_moment_μB": 0, "highest_filled_orbital": {"eV": -0.06, "percent_on_the_guest": 14}, "lowest_empty_orbital": {"eV": 0.79, "percent_on_the_guest": 21}}, "-1": {"nearest_atoms_Å": {"As": [2.53, 2.53, 2.53, 2.53]}, "guest_off_its_site_Å": 0.01, "largest_move_of_a_host_atom_Å": 0.12, "the_cell's_moment_μB": 1, "moment_on_the_guest_μB": 0.24, "highest_filled_orbital": {"eV": 0.29, "percent_on_the_guest": 20}, "lowest_empty_orbital": {"eV": 1.0, "percent_on_the_guest": 23}}, "-2": {"nearest_atoms_Å": {"As": [2.53, 2.53, 2.53, 2.54]}, "guest_off_its_site_Å": 0.02, "largest_move_of_a_host_atom_Å": 0.08, "the_cell's_moment_μB": 0, "highest_filled_orbital": {"eV": 0.5, "percent_on_the_guest": 22}, "lowest_empty_orbital": {"eV": 2.66, "percent_on_the_guest": 1}}}}, "DD-RSH-CAM": {"moments_and_shares": "Hirshfeld's and Voronoi's, in our DFT code", "nearest_atoms_of_the_replaced_atom_Å": {"As": [2.61, 2.61, 2.61, 2.61]}, "by_charge": {"+1": {"no_atom_moved_in_this_functional": true, "nearest_atoms_Å": {"As": [2.56, 2.56, 2.56, 2.57]}, "guest_off_its_site_Å": 0.01, "largest_move_of_a_host_atom_Å": 0.06, "the_cell's_moment_μB": 3, "moment_on_the_guest_μB": 0.53, "highest_filled_orbital": {"eV": -0.34, "percent_on_the_guest": 10}, "lowest_empty_orbital": {"eV": 0.62, "percent_on_the_guest": 17}}, "0": {"no_atom_moved_in_this_functional": true, "nearest_atoms_Å": {"As": [2.53, 2.53, 2.53, 2.53]}, "guest_off_its_site_Å": 0.0, "largest_move_of_a_host_atom_Å": 0.21, "the_cell's_moment_μB": 0, "highest_filled_orbital": {"eV": -0.05, "percent_on_the_guest": 13}, "lowest_empty_orbital": {"eV": 0.9, "percent_on_the_guest": 19}}, "-1": {"no_atom_moved_in_this_functional": true, "nearest_atoms_Å": {"As": [2.54, 2.54, 2.54, 2.54]}, "guest_off_its_site_Å": 0.01, "largest_move_of_a_host_atom_Å": 0.12, "the_cell's_moment_μB": 1, "moment_on_the_guest_μB": 0.22, "highest_filled_orbital": {"eV": 0.27, "percent_on_the_guest": 18}, "lowest_empty_orbital": {"eV": 1.12, "percent_on_the_guest": 21}}, "-2": {"no_atom_moved_in_this_functional": true, "nearest_atoms_Å": {"As": [2.53, 2.54, 2.54, 2.54]}, "guest_off_its_site_Å": 0.02, "largest_move_of_a_host_atom_Å": 0.08, "the_cell's_moment_μB": 0, "highest_filled_orbital": {"eV": 0.48, "percent_on_the_guest": 20}, "lowest_empty_orbital": {"eV": 2.75, "percent_on_the_guest": 1}}}}}, "structure": {"host": {"relaxed_in": "r²SCAN", "relaxed_by": "our DFT code", "cell": {"a": 5.781}, "sites": [["In", "1a", 0, 0, 0], ["Al", "3c", 0, 0.5, 0.5], ["As", "4e", 0.2605, 0.2605, 0.2605]], "starting_structure": "an ordered model of a disordered alloy, made by putting other elements into a structure from the Materials Project or the Crystallography Open Database and relaxing it with the learned potential PET-OMat"}, "defect_in_r²SCAN": {"supercell_vectors_Å": [[-5.781, -5.781, 5.781], [-5.781, 5.781, 5.781], [-5.781, 0.0, -11.561]], "the_16_nearest_atoms_from_the_guest_by_charge_Å": {"+1, not settled": [["As", 1.57, -1.17, -1.54], ["As", -1.58, -1.17, 1.55], ["As", 1.48, 1.53, 1.47], ["As", -1.5, 1.53, -1.46], ["Al", -0.03, -2.64, -2.86], ["Al", 0.02, -2.64, 2.86], ["Al", 2.89, -2.64, 0.02], ["Al", -2.89, -2.64, -0.01], ["Al", 0.02, 2.98, -2.86], ["Al", -2.93, 0.11, -2.91], ["Al", 2.92, 0.11, 2.92], ["Al", -0.03, 2.98, 2.87], ["Al", 2.87, 2.99, -0.04], ["Al", -2.88, 2.99, 0.05], ["Al", 2.98, 0.2, -2.98], ["Al", -2.99, 0.21, 2.99]], "0, not settled": [["As", 1.52, 1.33, 1.53], ["As", 1.53, -1.31, -1.53], ["As", -1.54, -1.31, 1.54], ["As", -1.53, 1.32, -1.53], ["Al", 2.86, -2.77, 0.01], ["Al", -2.86, -2.77, 0.0], ["Al", -0.01, -2.78, -2.86], ["Al", 0.01, -2.78, 2.86], ["Al", 2.86, 2.79, 0.0], ["Al", 0.0, 2.8, -2.86], ["Al", -2.86, 2.79, 0.01], ["Al", 0.0, 2.8, 2.87], ["Al", -2.96, -0.03, -2.96], ["Al", 2.95, -0.03, 2.97], ["Al", 2.98, 0.02, -2.97], ["Al", -2.98, 0.03, 2.97]], "-1": [["As", 1.49, 1.39, 1.51], ["As", -1.51, 1.39, -1.5], ["As", 1.5, -1.4, -1.5], ["As", -1.5, -1.39, 1.5], ["Al", 2.85, 2.82, 0.02], ["Al", -0.02, 2.82, -2.86], ["Al", -2.86, 2.82, -0.01], ["Al", 2.86, -2.83, -0.02], ["Al", 0.01, 2.82, 2.87], ["Al", -2.87, -2.83, 0.03], ["Al", 0.02, -2.84, -2.86], ["Al", -0.03, -2.83, 2.87], ["Al", 2.9, 0.0, 2.92], ["Al", -2.91, 0.0, -2.91], ["Al", 2.92, -0.02, -2.91], ["Al", -2.93, -0.02, 2.92]], "-2": [["As", 1.44, 1.47, 1.47], ["As", 1.43, -1.49, -1.47], ["As", -1.47, -1.48, 1.46], ["As", -1.48, 1.46, -1.47], ["Al", 2.83, 2.85, 0.03], ["Al", 2.83, 0.03, 2.86], ["Al", 2.83, -0.06, -2.86], ["Al", 0.0, 2.85, 2.86], ["Al", -0.05, 2.85, -2.86], ["Al", 2.83, -2.88, -0.05], ["Al", -2.87, 2.85, -0.04], ["Al", -2.87, -0.06, 2.85], ["Al", -2.87, 0.04, -2.86], ["Al", -0.08, -2.88, 2.86], ["Al", 0.02, -2.89, -2.87], ["Al", -2.88, -2.88, 0.05]]}}}, "notes": {"on all the methods": ["Charges from +4 to −2 were calculated, in a supercell of 48 atoms whose images lie 10.0 Å apart. There, at one mean-value k-point, away from Γ, VASP relaxed 56 defect structures with PBEsol, and then, with r²SCAN, the best at each charge that the defect held. A relaxation stops, often at its first step in the second functional, once it is predicted to gain under 4 meV more in the first or 8 meV in the second (16 after its first step), and that gain is counted. One that runs out of steps may have up to 50 meV left. The size correction (after Kumagai and Oba) uses a static permittivity of 11.2. Of the structures in PBEsol, 32 began from random distortions, at charges of +1, 0, −1 and −2. Where PBEsol left other forms near the best there, the lowest few were relaxed in r²SCAN too. That stage found no clearly lower state that is counted.", "An electron that might trap itself beside it wasn't sought.", "Only the nearest neighbours are listed, so longer bonds may be left out.", "Every value leaves out spin–orbit coupling, which in r²SCAN narrows the host's gap by 0.10 eV (5%). It is strong in the 5d shell of Au, so any level or spin that involves that shell is less sure.", "The host was relaxed with its symmetry kept. On a coarser k-mesh that both codes took, VASP's gap with the supercell's PAW files differs from our DFT code's in HSE06 by +0.001 eV (+0.0%), and in DD-RSH-CAM by +0.015 eV (+0.7%).", "DD-RSH-CAM's share of exact exchange comes from the electronic permittivity in r²SCAN, and wasn't made self-consistent. Fitted to the screening in the random-phase approximation on r²SCAN's bands, its inverse range is 1.19 Å⁻¹.", "The search can still miss a lower structure. In 91 settled defects of a random sample, twelve further random starting structures at each charge that they held lowered the least energy at some Fermi level by over 0.1 eV in 11, in r²SCAN's first supercell. The median of those falls was 0.4 eV (17% of the gap), and the largest 1.9 eV. Counting unstable charges too, 27 of 424 states fell by over 0.1 eV. This record's values include no such further random structures.", "To scale any error here, 0.1 eV is 4.6% of this crystal's gap in HSE06. The tests and other runs of ours that the methods' notes cite mostly used earlier builds of the programs."], "on r²SCAN": ["Aligned by the mean electrostatic potential, HSE06's valence-band top lies 0.21 eV below r²SCAN's, and its conduction-band bottom 0.07 eV above r²SCAN's, whose gap is 1.87 eV with the supercell's settings. Unless it is said below, a deep level stays put while those edges move, so its depth changes by that edge's shift.", "With r²SCAN, VASP also relaxed the states that are stable or nearly so in a larger supercell, of 96 atoms whose images lie 14.2 Å apart, and corrected them likewise. That changed their energies by −0.18 eV at +1, +0.01 eV at 0, −0.02 eV at −1 and −0.03 eV at −2. The results include those changes, while the structures and the relaxation that follows a capture are the first cell's. Any other charge takes the change of the nearest one that was repeated. Counting from the valence-band top, the first cell alone gave (+1/0) at 0.18 eV; (0/−1) at 0.74 eV; (−1/−2) at 1.22 eV. A still larger cell might move (+1/0) by up to as much again, either way.", "At a charge of 0, it has 4 As at 2.53 Å, where In had 4 As at 2.61 Å. At a charge of −1, with one unpaired electron and 32% of the atoms' spin on one Au, it has 4 As at 2.54 Å, where In had 4 As at 2.61 Å. At a charge of +1, with one unpaired electron and 64% of the atoms' spin on two As and one Au, it has 4 As at 2.49 to 2.59 Å, where In had 4 As at 2.61 Å. At a charge of −2, it has 4 As at 2.54 Å, where In had 4 As at 2.61 Å.", "These energies put the crystal 11 meV per atom above its competing phases of other formulas, which is within the functional's error, so it is taken as level with them, which narrows the chemical potentials' range or fixes them.", "At a charge of −2 the defect can capture a hole from the valence-band top, which frees 1.21 eV. The atoms then move, by 2.6 amu^½ Å in mass-weighted distance, and give 0.16 eV to phonons, so the emission peaks at 1.04 eV. Of that relaxation, 0.03 eV is the correction for the cell's size, mostly for the ions' polarisation beyond it. The motion and its forces are only those within the cell. By the forces that set off that motion, the phonons' mean energy is 27 meV, and so the Huang–Rhys factor is 6.0. That makes the band 0.16 eV wide at half its height in the cold, and 0.23 eV at 300 K. The two states' parabolas cross 1.7 eV up, which is the classical barrier to capture without light. Any error in HSE06's gap passes into these energies. Stiff modes rule the phonons' mean energy, so the Huang–Rhys factor is a lower bound. This isn't the light of a transition within Au's own d or f shells, which wasn't calculated. In our tests of an earlier version of this method in GaN, emission peaks were 0.15 to 0.9 eV too low, or 4 to 26% of its gap.", "Where Au has a partly filled d or f shell, its levels are less sure, since r²SCAN misplaces such a shell. The spin isn't settled, since in the first supercell, with three unpaired electrons the charge of +1 lies only about 0.02 eV higher than with one; and with two unpaired electrons the charge of 0 lies only about 0.01 eV higher than with none. No sure result came of the search for a distortion that traps a hole at a charge of 0, so a lower state at a charge of +1 may have been missed.", "These numbers aren't settled, and are only for information. With the Fermi level at the valence-band top, the formation energy came out at 2.11 eV at a charge of +2.", "With the Fermi level at the valence-band top, the formation energy is 4.04 eV at a charge of +4 and 2.72 eV at +3. By these runs those charges are never stable, and in a larger cell the defect may not keep them.", "With the Fermi level less than 0.29 eV below the conduction-band bottom its energy is below zero, so it would form until it had pushed the Fermi level back.", "The chemical potentials rest on energies at 0 K in r²SCAN, by our DFT code, of the elements, the host and any competing phases, each relaxed within its symmetry and searched for lower magnetic states in small cells. Those phases were picked from lists of known and predicted crystals by earlier calculations and learned potentials' estimates, so one may have been missed. Unmeasured cells that seem to be only the host with a little of the guest weren't counted.", "The potentials depend on a compound of which our lists have no measured structure. If it isn't really so stable, the defect would usually cost less."], "on HSE06": ["Our DFT code then relaxed the perfect cell and eleven of the defect's structures in HSE06, on the same lattice. The perfect cell's atoms moved by up to 0.01 Å, which gained 0.00 eV, and the defect's structures were given the same moves beforehand. The valence-band top and the gap of 2.15 eV are HSE06's by our DFT code for the crystal's own cell, whose atoms were relaxed likewise, but on a k-mesh and with its symmetry kept. That hardly changed the gap.", "At each structure's end our DFT code searched for a lower electronic state, with the net spin free. The atoms were held in that search, so it can miss a state that is lower only once they have moved. For the states that count it found none more than 0.03 eV lower.", "At a charge of +1 the defect was also relaxed from the structure and spin that it has in DD-RSH-CAM, which gave no clearly lower state that it holds tightly.", "With r²SCAN, VASP also relaxed the states that are stable or nearly so in a larger supercell, of 96 atoms whose images lie 14.2 Å apart, and corrected them likewise. That changed their energies by −0.18 eV at +1, +0.01 eV at 0, −0.02 eV at −1 and −0.03 eV at −2. HSE06 wasn't run in that cell, and its energies at those charges are given the same changes. A still larger cell might move a level by up to as much again, either way. Any other charge takes the change of the nearest one that was repeated.", "As the Fermi level rises through the gap, the defect's charge goes from +1 to 0, then −1, then −2. (+1/0) lies 0.26 eV above the valence-band top and 1.89 eV below the conduction-band bottom. (0/−1) lies 0.63 eV above the valence-band top and 1.52 eV below the conduction-band bottom. (−1/−2) lies 1.11 eV above the valence-band top and 1.04 eV below the conduction-band bottom.", "Counting from the valence-band top, the study from r²SCAN's energies, in the same gap, has (+1/0) at 0.37 eV; (0/−1) at 0.71 eV; (−1/−2) at 1.21 eV.", "At a charge of 0, it has 4 As at 2.53 Å, where In had 4 As at 2.60 Å. At a charge of +1, with one unpaired electron and 60% of the atoms' spin on two As and one Au, it has 4 As at 2.48 to 2.59 Å, where In had 4 As at 2.60 Å. At a charge of −1, with one unpaired electron and 70% of the atoms' spin on one Au and four As, it has 4 As at 2.53 Å, where In had 4 As at 2.60 Å. At a charge of −2, it has 4 As at 2.53 Å, where In had 4 As at 2.60 Å.", "The defect's own relaxation in HSE06 gained 0.02 eV at +4, 0.01 eV at +3, 0.02 eV at +2, 0.01 eV at +1, 0.01 eV at 0, 0.00 eV at −1 and 0.01 eV at −2.", "At a charge of −2 the defect can capture a hole from the valence-band top, which frees 1.11 eV. The atoms then move, by 2.7 amu^½ Å in mass-weighted distance, and give 0.19 eV to phonons, so the emission peaks at 0.92 eV. Of that relaxation, 0.04 eV is the correction for the cell's size, mostly for the ions' polarisation beyond it. The motion and its forces are only those within the cell. By the forces that set off that motion, the phonons' mean energy is 29 meV, and so the Huang–Rhys factor is 6.4. That makes the band 0.17 eV wide at half its height in the cold, and 0.24 eV at 300 K. The two states' parabolas cross 1.1 eV up, which is the classical barrier to capture without light. Any error in HSE06's gap passes into these energies. Stiff modes rule the phonons' mean energy, so the Huang–Rhys factor is a lower bound. This isn't the light of a transition within Au's own d or f shells, which wasn't calculated. This hybrid's light, as it's calculated here, wasn't checked against measurement.", "Where Au has a partly filled d or f shell, its levels are less sure, since its starting structures and spins come from semilocal functionals, and a hybrid too can misplace such a shell. No sure result came of the search for a distortion that traps a hole at a charge of 0, so a lower state at a charge of +1 may have been missed."], "on DD-RSH-CAM": ["Our DFT code then relaxed the perfect cell and ten of the defect's structures in DD-RSH-CAM, on the same lattice. The perfect cell's atoms hardly moved. The valence-band top and the gap of 2.26 eV are DD-RSH-CAM's by our DFT code for the crystal's own cell, whose atoms were relaxed likewise, but on a k-mesh and with its symmetry kept. That hardly changed the gap. DD-RSH-CAM's share of exact exchange falls from 100% at short range to 11% at long range, which is the inverse of the crystal's electronic permittivity, and is half way between at 0.4 Å.", "At each structure's end our DFT code searched for a lower electronic state, with the net spin free. The atoms were held in that search, so it can miss a state that is lower only once they have moved. For the states that count it found none more than 0.03 eV lower.", "With r²SCAN, VASP also relaxed the states that are stable or nearly so in a larger supercell, of 96 atoms whose images lie 14.2 Å apart, and corrected them likewise. That changed their energies by −0.18 eV at +1, +0.01 eV at 0, −0.02 eV at −1 and −0.03 eV at −2. DD-RSH-CAM wasn't run in that cell, and its energies at those charges are given the same changes. A still larger cell might move a level by up to as much again, either way. Any other charge takes the change of the nearest one that was repeated.", "As the Fermi level rises through the gap, the defect's charge goes from +1 to 0, then −1, then −2. (+1/0) lies 0.36 eV above the valence-band top and 1.90 eV below the conduction-band bottom. (0/−1) lies 0.69 eV above the valence-band top and 1.57 eV below the conduction-band bottom. (−1/−2) lies 1.15 eV above the valence-band top and 1.11 eV below the conduction-band bottom.", "Counting from the valence-band top, the study from r²SCAN's energies, in HSE06's gap of 2.2 eV, has (+1/0) at 0.37 eV; (0/−1) at 0.71 eV; (−1/−2) at 1.21 eV. That puts (+1/0) 1.78 eV, (0/−1) 1.44 eV and (−1/−2) 0.95 eV below HSE06's conduction-band bottom.", "At a charge of 0, it has 4 As at 2.53 Å, where In had 4 As at 2.61 Å. At a charge of +1, with three unpaired electrons and 67% of the atoms' spin on one Au and four As, it has 4 As at 2.56 Å, where In had 4 As at 2.61 Å. At a charge of −1, with one unpaired electron and 70% of the atoms' spin on one Au and four As, it has 4 As at 2.54 Å, where In had 4 As at 2.61 Å. At a charge of −2, it has 4 As at 2.54 Å, where In had 4 As at 2.61 Å.", "The defect's own relaxation in DD-RSH-CAM gained 0.02 eV at +4, 0.01 eV at +3, 0.02 eV at +2, 0.00 eV at +1, 0.00 eV at 0, 0.00 eV at −1 and 0.00 eV at −2.", "At a charge of −2 the defect can capture a hole from the valence-band top, which frees 1.15 eV. The atoms then move, by 2.6 amu^½ Å in mass-weighted distance, and give 0.17 eV to phonons, so the emission peaks at 0.98 eV. Of that relaxation, 0.04 eV is the correction for the cell's size, mostly for the ions' polarisation beyond it. The motion and its forces are only those within the cell. By the forces that set off that motion, the phonons' mean energy is 29 meV, and so the Huang–Rhys factor is 6.0. That makes the band 0.17 eV wide at half its height in the cold, and 0.23 eV at 300 K. The two states' parabolas cross 1.4 eV up, which is the classical barrier to capture without light. Any error in DD-RSH-CAM's gap passes into these energies. Stiff modes rule the phonons' mean energy, so the Huang–Rhys factor is a lower bound. This isn't the light of a transition within Au's own d or f shells, which wasn't calculated. This hybrid's light, as it's calculated here, wasn't checked against measurement.", "Where Au has a partly filled d or f shell, its levels are less sure, since its starting structures and spins come from semilocal functionals, and a hybrid too can misplace such a shell. No sure result came of the search for a distortion that traps a hole at a charge of 0, so a lower state at a charge of +1 may have been missed.", "The search can miss holes that are trapped on separate anions, and the hybrid was given a further start for them only where its notes say so, on one choice of atoms. So a state with several holes may lie lower than any here, by some tenths of an eV or more, which would move or add levels on the valence band's side."]}, "run_times": ["HSE06 single point, with a search for lower states, in our DFT code, 2 runs (48 atoms): 122 to 532 s each on 8 vCPUs (AMD EPYC, Intel Xeon).", "HSE06 relaxation, with a search for lower states, in our DFT code, 13 runs (48 atoms): 112 to 849 s each on 8 vCPUs (AMD EPYC, Intel Xeon).", "HSE06 band edges of the host in our DFT code (8 atoms): 9 s on 16 vCPUs (AMD EPYC).", "HSE06 relaxation of the host's own cell in our DFT code (8 atoms): 13 s on 8 vCPUs (AMD EPYC).", "HSE06 band edges of the host in our DFT code (8 atoms): 14 s on 8 vCPUs (AMD EPYC).", "DD-RSH-CAM single point, with a search for lower states, in our DFT code, 2 runs (48 atoms): 136 to 697 s each on 8 vCPUs (AMD EPYC).", "DD-RSH-CAM relaxation, with a search for lower states, in our DFT code, 12 runs (48 atoms): 70 to 1,363 s each on 8 vCPUs (AMD EPYC, Intel Xeon).", "DD-RSH-CAM band edges of the host in our DFT code (8 atoms): 12 s on 16 vCPUs (AMD EPYC).", "DD-RSH-CAM relaxation of the host's own cell in our DFT code (8 atoms): 19 s on 8 vCPUs (AMD EPYC).", "DD-RSH-CAM band edges of the host in our DFT code (8 atoms): 50 s on 8 vCPUs (Intel Xeon).", "HSE06 single point of a reference in our DFT code, 2 runs (1 atoms): 9 to 15 s each on 8 vCPUs (AMD EPYC).", "r²SCAN single point, with a search for lower states, in our DFT code, 5 runs (48 atoms): 40 to 296 s each on 8 vCPUs (AMD EPYC, Intel Xeon).", "r²SCAN single point of a reference in our DFT code, 2 runs (1 atoms): 3 to 10 s each on 8 vCPUs (AMD EPYC, Intel Xeon).", "G₀W₀ of the host in our DFT code (8 atoms): 57 s on 16 vCPUs (Intel Xeon).", "G₀W₀ of a doped supercell in our DFT code, 2 runs (48 atoms): 65 to 151 s each on 16 vCPUs (Intel Xeon)."]}